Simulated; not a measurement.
{"formula": "AgTe2Se", "space_group": "I4mm", "property": "surface energy and work function", "of": {"face": "(0 0 1)", "terminations": ["TeSe, with AgTe at 2.87 Å beneath it as cut", "AgTe, with TeSe at 2.87 Å beneath it as cut"]}, "method": {"name": "r²SCAN+rVV10 on a slab", "program": "dft", "known_error": "In our r²SCAN tests, work functions were 0.2 eV too low on average and up to 0.7 (37 faces of 16 crystals), and five elements' mean surface energies within 21% of measurement; compounds' are untested."}, "notes": ["The surface stress is rough: in our test on one face of a metal, it went from 0.8 to 1.9 N/m with the mesh and the thickness.", "The cut breaks 5.7 Ag–Te (2.99 Å) and 5.7 Te–Se (2.98 Å) bonds per nm², for the two new faces together.", "The slab's two sides differ, so its energy and stress are their means, and any pair of numbers is in the order of the terminations.", "The slab is bare and stoichiometric. A learned potential (PET-OMat) chose its cut and starting positions, from which r²SCAN+rVV10 relaxed it, with its middle held. A reconstruction may have been missed, and no other thickness was tried.", "The values leave out spin–orbit coupling."], "structure": {"cell": {"a": 4.188, "c": 11.712}, "sites": [["Ag", "2a", 0, 0, 0], ["Te", "2a", 0, 0, 0.2553], ["Te", "2a", 0, 0, 0.5021], ["Se", "2a", 0, 0, 0.7562]], "relaxed_in": "r²SCAN+rVV10", "starting_structure": "a calculated one from the Alexandria database", "slab": {"atoms": 12, "thickness_A": 17.6, "surface_cell": {"a": 4.19, "b": 4.19, "gamma": 90.0}}}, "values": {"mean_surface_energy_J_per_m2": 0.42, "work_function_eV": [4.84, 4.08], "mean_tensile_surface_stress_averaged_over_directions_N_per_m": 0.6, "outer_atoms_move_out_from_slab_middle_A": [{"Te": -0.03, "Se": 0.06}, {"Ag": -0.09, "Te": -0.04}]}, "ground_state": {"method": "r²SCAN+rVV10", "program": "dft", "energy_above_hull_meV_per_atom": 39, "magnetic_order": "none"}, "run_times": {"this_property": ["The learned potential PET-OMat, first guess at the structure, which DFT may not use (4 atoms): 13 s on 4 vCPUs (AMD EPYC).", "The learned potential PET-OMat, screening and relaxations of candidate slabs, 3 runs (at most 112 atoms): from 38 s (1 face) to 3.0 min (12 faces) on 16 vCPUs (AMD EPYC), summing to 4.4 min.", "r²SCAN+rVV10 relaxation in a fixed cell, 4 runs (cell with vacuum): from 19 s (12 atoms, 81 k-points, 6 steps) to 3.9 min (24 atoms, 42 k-points, 9 steps) on 16 vCPUs (Intel Xeon), summing to 6.9 min.", "r²SCAN+rVV10 single point, 4 runs (cell with vacuum): from 23 s (12 atoms, 169 k-points) to 1.8 min (24 atoms, 90 k-points) on 16 vCPUs (Intel Xeon), summing to 4.2 min.", "r²SCAN+rVV10 single point, 3 runs (4 atoms): from 67 s (2,028 k-points) to 2.4 min (2,250 k-points) on 4 vCPUs (Intel Xeon), summing to 5.0 min.", "Together these used 4.5 vCPU-hours.", "These runs were for 4 cuts of its faces together."]}}